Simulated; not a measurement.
{"formula": "CHN5O3", "space_group": "Cc", "property": "phonon spectrum", "method": {"name": "harmonic phonons by finite displacements in r²SCAN+rVV10", "program": "The DFT code for the forces and phonopy 4.13 for the dynamical matrices, with our own scripts for the force constants, their interpolation and the sums", "known_error": "In our tests of r²SCAN on insulators without moments, the highest optical frequency at Γ, without any longitudinal shift, was typically 1.3% from the measured one (91 crystals) and the entropy at 298 K 1.2% (62), with nine in ten within about 6 and 4%, but one soft polar mode was 30% too low. Those tests had phonopy's usual interpolation, and not this one, which hasn't been tested against measurement. It's least sure for the softest sound waves, which it can make too stiff or too soft, and so for the displacements, above all in layers, chains or molecules."}, "notes": ["The force constants are from frozen waves at 6 distinct wavevectors, on a superlattice that is at least 11 Å across. One further wave was calculated apart, and the interpolation doesn't use it.", "The LO–TO splitting is from Born charges and ε∞ found by perturbation theory with r²SCAN.", "The optical frequencies at Γ are without the shift of the longitudinal modes.", "The sums over the modes are given whether or not the crystal survives to each temperature, and leave out anharmonicity and thermal expansion.", "The low modes, which move whole molecules or free atoms against one another, weren't tested against measurement.", "An instability between the calculated wavevectors could be missed, as could a weak one to a uniform strain.", "The Debye temperature is that of a Debye spectrum with the same mean frequency, and can lie far from the usual one, which rests on the sound waves.", "Wavevectors q are in the reciprocal axes of the conventional cell.", "The remaining notes are on the crystal's structure and ground state.", "In a crystal of molecules, the gap in r²SCAN+rVV10 was typically 35 to 45% narrower than by G₀W₀ in our tests."], "caution": "Some of these results are doubtful; see the notes after them.", "values": {"has_imaginary_modes": false, "highest_frequency_cm-1": 2770, "optical_frequencies_at_gamma_cm-1": [70, 96, 99, 112, 126, 126, 147, 148, 163, 172, 192, 210, 227, 230, 255, 390, 394, 420, 427, 476, 476, 590, 603, 664, 670, 688, 691, 760, 762, 783, 786, 803, 813, 865, 866, 1049, 1049, 1107, 1110, 1167, 1177, 1273, 1285, 1343, 1360, 1388, 1390, 1417, 1430, 1488, 1493, 1587, 1592, 1596, 1620, 2660, 2732], "highest_longitudinal_frequency_at_gamma_cm-1": 2770, "frequencies_at_zone_boundary_cm-1": {"q = (1, 0, 0)": [44, 44, 81, 85, 93, 102, 105, 111, 128, 135, 139, 164, 175, 187, 203, 225, 239, 255, 392, 397, 418, 427, 476, 477, 590, 602, 663, 669, 689, 691, 761, 767, 783, 784, 807, 808, 866, 869, 1050, 1050, 1107, 1111, 1173, 1175, 1275, 1285, 1344, 1361, 1376, 1405, 1417, 1437, 1490, 1496, 1589, 1594, 1607, 1615, 2658, 2760], "q = (0, 0, 1/2)": [46, 46, 83, 83, 95, 95, 111, 111, 133, 133, 147, 147, 188, 188, 219, 219, 243, 243, 394, 394, 423, 423, 476, 476, 597, 597, 668, 668, 689, 689, 765, 765, 784, 784, 811, 811, 866, 866, 1049, 1049, 1109, 1109, 1172, 1172, 1280, 1280, 1352, 1352, 1388, 1388, 1426, 1426, 1492, 1492, 1592, 1592, 1610, 1610, 2728, 2728], "q = (1, 0, 1/2)": [55, 55, 60, 60, 98, 98, 115, 115, 128, 128, 154, 154, 187, 187, 216, 216, 248, 248, 393, 393, 422, 422, 476, 476, 595, 595, 666, 666, 689, 689, 764, 764, 783, 783, 808, 808, 867, 867, 1050, 1050, 1108, 1108, 1174, 1174, 1280, 1280, 1351, 1351, 1391, 1391, 1426, 1426, 1492, 1492, 1591, 1591, 1610, 1610, 2708, 2708], "q = (1/2, 1/2, 1/2)": [56, 65, 77, 79, 93, 106, 114, 121, 133, 138, 146, 151, 180, 188, 213, 219, 230, 252, 389, 395, 415, 422, 473, 477, 591, 603, 664, 669, 689, 691, 770, 778, 781, 785, 798, 805, 865, 870, 1049, 1051, 1106, 1111, 1171, 1175, 1275, 1285, 1352, 1366, 1379, 1383, 1422, 1440, 1492, 1496, 1580, 1594, 1612, 1616, 2659, 2753], "q = (1/2, 1/2, 0)": [57, 64, 70, 74, 86, 102, 108, 119, 122, 142, 148, 165, 179, 198, 206, 224, 239, 247, 386, 395, 418, 419, 474, 475, 597, 598, 666, 668, 689, 691, 770, 776, 782, 783, 800, 803, 867, 868, 1049, 1050, 1108, 1109, 1170, 1175, 1279, 1281, 1352, 1357, 1384, 1389, 1429, 1439, 1493, 1495, 1585, 1587, 1611, 1620, 2697, 2739]}, "dispersion_cm-1": {"(ζ, 0, 0)": {"ζ = 0": [0, 0, 0, 70, 96, 99, 113, 126, 126, 147, 149, 163, 179, 192, 212, 227, 230, 255, 390, 394, 420, 427, 476, 476, 589, 603, 664, 670, 688, 691, 762, 768, 783, 786, 804, 813, 866, 871, 1049, 1049, 1107, 1110, 1167, 1178, 1274, 1285, 1343, 1369, 1390, 1390, 1430, 1444, 1488, 1493, 1587, 1592, 1596, 1620, 2726, 2732], "ζ = 1/2*": [39, 49, 78, 82, 99, 103, 110, 115, 125, 144, 144, 165, 180, 195, 206, 224, 243, 244, 387, 395, 417, 418, 475, 475, 597, 598, 666, 668, 690, 690, 770, 775, 783, 783, 801, 802, 867, 869, 1049, 1050, 1108, 1109, 1170, 1175, 1280, 1280, 1353, 1357, 1380, 1394, 1428, 1444, 1493, 1494, 1584, 1585, 1612, 1617, 2701, 2738], "ζ = 1": [44, 44, 81, 85, 93, 102, 105, 111, 128, 135, 139, 164, 175, 187, 203, 225, 239, 255, 392, 397, 418, 427, 476, 477, 590, 602, 663, 669, 689, 691, 761, 767, 783, 784, 807, 808, 866, 869, 1050, 1050, 1107, 1111, 1173, 1175, 1275, 1285, 1344, 1361, 1376, 1405, 1417, 1437, 1490, 1496, 1589, 1594, 1607, 1615, 2658, 2760]}, "(0, ζ, 0)": {"ζ = 0": [0, 0, 0, 70, 97, 99, 112, 126, 126, 147, 148, 163, 172, 197, 210, 229, 230, 255, 390, 399, 420, 427, 476, 477, 589, 603, 665, 670, 688, 691, 760, 763, 783, 786, 803, 814, 865, 866, 1049, 1050, 1107, 1111, 1167, 1177, 1273, 1286, 1343, 1360, 1388, 1390, 1417, 1432, 1488, 1497, 1587, 1596, 1613, 1620, 2660, 2770], "ζ = 1/2*": [28, 55, 61, 66, 93, 101, 109, 118, 129, 139, 145, 163, 172, 194, 206, 226, 235, 255, 390, 398, 419, 427, 476, 477, 589, 602, 664, 669, 688, 691, 760, 765, 783, 785, 804, 811, 865, 867, 1049, 1050, 1107, 1111, 1170, 1176, 1274, 1285, 1343, 1361, 1380, 1399, 1417, 1434, 1489, 1496, 1587, 1597, 1608, 1619, 2663, 2762], "ζ = 1": [44, 44, 81, 85, 93, 102, 105, 111, 128, 135, 139, 164, 175, 187, 203, 225, 239, 255, 392, 397, 418, 427, 476, 477, 590, 602, 663, 669, 689, 691, 761, 767, 783, 784, 807, 808, 866, 869, 1050, 1050, 1107, 1111, 1173, 1175, 1275, 1285, 1344, 1361, 1376, 1405, 1417, 1437, 1490, 1496, 1589, 1594, 1607, 1615, 2658, 2760]}, "(0, 0, ζ)": {"ζ = 0": [0, 0, 0, 70, 96, 99, 113, 126, 127, 147, 149, 163, 186, 192, 212, 227, 231, 255, 394, 394, 420, 427, 476, 476, 589, 603, 664, 672, 688, 691, 762, 767, 783, 786, 808, 813, 865, 866, 1049, 1049, 1108, 1110, 1167, 1177, 1275, 1285, 1343, 1360, 1390, 1390, 1419, 1430, 1491, 1493, 1592, 1595, 1596, 1621, 2725, 2732], "ζ = 1/4*": [26, 47, 53, 64, 98, 99, 109, 126, 133, 137, 144, 158, 186, 190, 214, 225, 234, 251, 394, 394, 421, 426, 476, 476, 592, 601, 666, 671, 688, 690, 763, 767, 783, 785, 809, 812, 865, 866, 1049, 1049, 1108, 1110, 1168, 1175, 1276, 1284, 1345, 1358, 1389, 1389, 1422, 1429, 1491, 1493, 1592, 1594, 1601, 1618, 2726, 2731], "ζ = 1/2": [46, 46, 83, 83, 95, 95, 111, 111, 133, 133, 147, 147, 188, 188, 219, 219, 243, 243, 394, 394, 423, 423, 476, 476, 597, 597, 668, 668, 689, 689, 765, 765, 784, 784, 811, 811, 866, 866, 1049, 1049, 1109, 1109, 1172, 1172, 1280, 1280, 1352, 1352, 1388, 1388, 1426, 1426, 1492, 1492, 1592, 1592, 1610, 1610, 2728, 2728]}}, "density_of_states": {"bin_width_cm-1": 200, "percent_of_modes": [23, 10, 9, 15, 6, 10, 10, 10, 3, 0, 0, 0, 0, 3]}, "mean_frequency_cm-1": 797, "mean_frequency_by_element_cm-1": {"C": 945, "H": 1593, "N": 795, "O": 488}, "debye_temperature_of_the_mean_frequency_K": 1530, "widest_gap_cm-1": 1037, "branch_groups": [{"branches": 18, "range_cm-1": [0, 255], "kinetic_energy_percent": {"O": 52, "N": 40}}, {"branches": 2, "range_cm-1": [386, 399], "kinetic_energy_percent": {"N": 59, "O": 24, "C": 13}}, {"branches": 2, "range_cm-1": [414, 427], "kinetic_energy_percent": {"O": 66, "N": 32}}, {"branches": 2, "range_cm-1": [473, 478], "kinetic_energy_percent": {"O": 53, "N": 45}}, {"branches": 2, "range_cm-1": [589, 603], "kinetic_energy_percent": {"N": 57, "O": 34}}, {"branches": 2, "range_cm-1": [663, 672], "kinetic_energy_percent": {"N": 82, "C": 12}}, {"branches": 2, "range_cm-1": [688, 691], "kinetic_energy_percent": {"N": 92}}, {"branches": 4, "range_cm-1": [760, 786], "kinetic_energy_percent": {"N": 39, "O": 28, "C": 18, "H": 15}}, {"branches": 2, "range_cm-1": [798, 814], "kinetic_energy_percent": {"H": 58, "N": 18, "O": 16}}, {"branches": 2, "range_cm-1": [865, 871], "kinetic_energy_percent": {"O": 57, "N": 38}}, {"branches": 2, "range_cm-1": [1049, 1051], "kinetic_energy_percent": {"N": 96}}, {"branches": 2, "range_cm-1": [1106, 1111], "kinetic_energy_percent": {"N": 83, "C": 10}}, {"branches": 2, "range_cm-1": [1167, 1178], "kinetic_energy_percent": {"N": 95}}, {"branches": 2, "range_cm-1": [1273, 1286], "kinetic_energy_percent": {"N": 91}}, {"branches": 4, "range_cm-1": [1343, 1405], "kinetic_energy_percent": {"N": 56, "O": 27, "C": 13}}, {"branches": 2, "range_cm-1": [1417, 1445], "kinetic_energy_percent": {"C": 46, "N": 44}}, {"branches": 2, "range_cm-1": [1488, 1497], "kinetic_energy_percent": {"C": 57, "N": 35}}, {"branches": 4, "range_cm-1": [1580, 1621], "kinetic_energy_percent": {"N": 43, "H": 37, "O": 17}}, {"branches": 2, "range_cm-1": [2658, 2770], "kinetic_energy_percent": {"H": 93}}], "zero_point_energy_meV_per_atom": 148.3, "vibrational_free_energy_meV_per_atom": {"50 K": 148, "100 K": 147, "200 K": 139, "298 K": 128, "600 K": 69, "1000 K": -52}, "vibrational_entropy_J_per_K_mol_atoms": {"50 K": 1.5, "100 K": 4.4, "200 K": 9.3, "298 K": 13.4, "600 K": 23.8, "1000 K": 34.0}, "isochoric_heat_capacity_J_per_K_mol_atoms": {"50 K": 2.8, "100 K": 5.5, "200 K": 8.9, "298 K": 11.8, "600 K": 18.0, "1000 K": 21.6}, "isochoric_specific_heat_at_298_K_J_per_g_K": 0.899, "mean_on_site_force_constant_N_per_m": {"C": 827, "H": 192, "N": 719, "O": 442}, "rms_displacement_along_one_axis_at_298_K_Å": {"C": 0.129, "H": 0.184, "N": 0.137, "O": 0.161}, "rms_displacement_along_one_axis_at_0_K_Å": {"C": 0.061, "H": 0.131, "N": 0.063, "O": 0.075}, "rms_displacement_by_axis_at_298_K_Å": {"C": {"a": 0.132, "b": 0.131, "c": 0.126}, "H": {"a": 0.167, "b": 0.191, "c": 0.198}, "N": {"a": 0.136, "b": 0.137, "c": 0.138}, "O": {"a": 0.147, "b": 0.166, "c": 0.171}}}, "structure": {"cell": {"a": 7.875, "b": 8.96, "c": 6.082, "beta": 99.42}, "sites": [["C", "4a", 0, 0.1403, 0], ["H", "4a", 0.0238, 0.3809, 0.2814], ["N", "4a", 0.1802, 0.13, 0.9855], ["N", "4a", 0.2451, 0.399, 0.4515], ["N", "4a", 0.2659, 0.2809, 0.5833], ["N", "4a", 0.3856, 0.4538, 0.3943], ["N", "4a", 0.4322, 0.2542, 0.6141], ["O", "4a", 0.0925, 0.4593, 0.3812], ["O", "4a", 0.2244, 0.027, 0.8769], ["O", "4a", 0.274, 0.2263, 0.0809]], "relaxed_in": "r²SCAN+rVV10", "starting_structure": "a measured one from the Crystallography Open Database"}, "ground_state": {"method": "r²SCAN+rVV10", "program": "dft", "energy_above_hull_meV_per_atom": 694, "magnetic_order": "none"}, "notes_on_the_results": {"notes": ["For the interpolation, each force constant, apart from the dipoles' part, which is summed by Ewald's method, is shared among its pair's periodic images, with weights that fall as the seventh power of their distance, and the shares are then adjusted to meet Born and Huang's conditions of rotational invariance and zero stress. That leaves the modes at the superlattice's own wavevectors as they were calculated.", "Calculated apart, the lowest mode is 15 cm⁻¹ at q = (0, 1/4, 0), where the interpolation gives 15.", "The zone's boundary is listed only where a wave doubles the cell. The softest mode there has 57% of its kinetic energy on O and 39% on N. O moves furthest.", "The displacements are rough, since they rest on long waves that slide layers, chains or molecules past one another.", "The dispersion's lines are in the reciprocal axes of the conventional cell, and run from Γ up to the wave that doubles the primitive cell. A point with * is interpolated, which is least sure for the lowest branches, and can make a real mode imaginary, or an imaginary one real. At ζ = 0 the longitudinal modes have their shift for that direction.", "The remaining notes are on the crystal's structure and ground state.", "Its volume ends 6% smaller than in the measured structure from which it began. The calculation leaves out thermal and zero-point expansion."]}, "run_times": {"this_property": ["r²SCAN+rVV10 single point, 302 runs: from 6 s (20 atoms, 96 k-points) to 5.4 min (160 atoms, 15 k-points) on 16 vCPUs (Intel Xeon), summing to 2.1 h.", "r²SCAN DFPT permittivity and Born charges with their ground state (20 atoms, 45 k-points, further k-points of its own for the field's response): 10 s on 16 vCPUs (Intel Xeon).", "phonopy, phonon spectrum and thermal properties from given force constants (20 atoms): 7 s on 4 vCPUs (AMD EPYC).", "phonopy, phonon spectrum and thermal properties from given force constants (20 atoms): 59 s on 1 vCPU (Intel Xeon).", "phonopy, phonon density of states from given force constants (20 atoms): 22 s on 1 vCPU (Intel Xeon).", "phonopy, phonon dispersion from given force constants (20 atoms): 1 s on 1 vCPU (Intel Xeon).", "Together these used 33 vCPU-hours."]}}